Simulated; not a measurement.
{"formula": "CrTiAsO6", "space_group": "P-31c", "property": "orbital make-up of the electronic states", "method": {"name": "r²SCAN+U (U = 1 eV on Cr and 1.4 eV on Ti), with Löwdin's projections of the states", "program": "our DFT code", "known_error": "In our tests on eleven compounds of Cr to Ni, VASP's U, which acts on other orbitals than our DFT code's, gave the d states 1 to 9 points more of the valence edge, in one made the lowest empty state another band's, and moved the d states' centre up by up to 0.4 eV and the anion's p down by up to 0.6 in the five where those were compared, while another choice of orbitals often changes a share by 10 to 60% of itself."}, "notes": ["Our DFT code projects the states on free atoms' orbitals, made orthogonal by Löwdin's method, and our own script averages over energy, so counts and shares are approximate.", "A shell's centre is the mean energy of the middle 80% of its filled states, over all its element's atoms, and its marks are the means around their 10% and 90% points. Its count includes its share of the bonds, so a formally empty shell has one too.", "What a shell has below the lowest energy that is counted, as in the 2s bands of N, O and F, is left out, so its count can be short.", "Energies are from the valence-band top, and states are counted down to −12 eV, or −17 for As 4s. A shell may have gaps between its marks, so its centre is a mean and needn't be a level. Weight in a distant band can pull a mark far out, and the centre too.", "The U lowers the filled states of the shell that it acts on and raises the empty ones, so these figures depend on its size.", "The shares of the highest filled and the lowest empty state are means over any states that are degenerate with them. Those within 0.3 eV can differ, since a flatter band nearby can outweigh that state.", "The rest of the states lies in shells that aren't named, such as most elements' outer s, or in no orbital, as between the atoms. Most metals' empty p shells aren't projected on, so their neighbours' counts and shares take in part of that weight.", "The remaining notes are on the crystal's structure and ground state.", "In our tests on oxides, the gap in r²SCAN with a U missed measured ones by 0.5 eV on average, and was about as often too wide as too narrow.", "r²SCAN+U can choose the wrong magnetic order, or give one to a crystal that really has none."], "values": {"filled_shells": {"Cr 3d": {"electrons_per_atom": 4.0, "centre_eV": -2.28, "lower_mark_eV": -5.1, "upper_mark_eV": -0.3}, "Ti 3d": {"electrons_per_atom": 1.8, "centre_eV": -3.72, "lower_mark_eV": -6.4, "upper_mark_eV": -1.3}, "As 4s": {"electrons_per_atom": 0.6, "centre_eV": -9.8, "lower_mark_eV": -10.0, "upper_mark_eV": -7.6}, "As 4p": {"electrons_per_atom": 1.1, "centre_eV": -6.13, "lower_mark_eV": -6.7, "upper_mark_eV": -4.0}, "O 2p": {"electrons_per_atom": 4.9, "centre_eV": -3.21, "lower_mark_eV": -6.4, "upper_mark_eV": -1.0}}, "shares_within_0.3_eV_of_the_valence_band_top_percent": {"O 2p": 66, "Cr 3d": 30, "Ti 3d": 2, "the rest": 2}, "shares_within_0.3_eV_of_the_conduction_band_bottom_percent": {"Ti 3d": 43, "Cr 3d": 32, "O 2p": 13, "As 4s": 6, "the rest": 6}, "shares_of_the_highest_filled_state_percent": {"O 2p": 69, "Cr 3d": 26, "Ti 3d": 4, "the rest": 2}, "shares_of_the_lowest_empty_state_percent": {"Cr 3d": 56, "Ti 3d": 21, "O 2p": 12, "As 4s": 2, "the rest": 9}}, "structure": {"cell": {"a": 4.88, "c": 8.569}, "sites": [["Cr", "2b", 0, 0, 0], ["Ti", "2c", "1/3", "2/3", 0.25], ["As", "2d", "2/3", "1/3", 0.25], ["O", "12i", 0.0183, 0.3558, 0.6316]], "relaxed_in": "r²SCAN+U (U = 1 eV on Cr and 1.4 eV on Ti)", "starting_structure": "a calculated one from the Alexandria database"}, "ground_state": {"method": "r²SCAN+U", "program": "our DFT code", "energy_above_hull_meV_per_atom": 84, "magnetic_order": "antiferromagnetic"}, "run_times": {"this_property": ["Our DFT code, r²SCAN+U single point with density of states (36 atoms, 45 k-points, 588-point k-mesh for the density of states, spin-polarised): 3.4 min on 16 vCPUs (AMD EPYC)."]}}